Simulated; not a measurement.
{"formula": "SrHf7O15", "space_group": "P1", "property": "effective masses", "method": {"name": "r²SCAN without spin–orbit coupling or phonons, as the bare bands' conductivity masses, averaged over each edge's carriers at 300 K", "program": "The DFT code and BoltzTraP2 26.3.1"}, "notes": ["A carrier's mass is the harmonic mean over directions.", "The distance to the next band is the least at one k-point, among the states within 0.1 eV of the edge.", "A density-of-states mass gives the effective density of states at 300 K, and can lie under the conductivity mass where a band isn't parabolic.", "Coordinates of k are in the reciprocal axes of the conventional cell.", "The remaining notes are on the crystal's structure and ground state.", "The gap in r²SCAN is typically 20 to 30% too narrow, by our tests."], "caution": "Some of these results are doubtful; see the notes after them.", "values": {"electron_mass_mₑ": 5.9, "electron_masses_by_direction_mₑ": {"at 14° from a": 4.3, "at 14° from [1−1−1]": 7.2, "at 21° from [01−1]": 7.4}, "electron_density_of_states_mass_mₑ": 4.9, "effective_density_of_conduction_states_at_300_K_per_cm3": 2.7e+20, "conduction_bottom_at": "zone-boundary point k = (0.5, 0.5, 0)", "distance_to_the_next_conduction_band_eV": 0.16, "hole_mass_mₑ": 6.7, "hole_masses_by_direction_mₑ": {"at 6° from [111]": 4.7, "at 9° from [11−1]": 6.0, "at 8° from [1−10]": 14}, "hole_density_of_states_mass_mₑ": 6.0, "effective_density_of_valence_states_at_300_K_per_cm3": 3.6e+20, "valence_top_at": "zone-boundary point k = (0.5, 0.5, 0)", "distance_to_the_next_valence_band_eV": 0.05}, "structure": {"cell": {"a": 7.167, "b": 7.447, "c": 10.367, "alpha": 86.03, "beta": 89.55, "gamma": 89.54}, "sites": [["Sr", "1a", -0.0035, 0.0018, 0.0005], ["Sr", "1a", 0.0024, 0.4972, 0.4679], ["Hf", "1a", 0.0019, 0.0078, 0.518], ["Hf", "1a", 0.241, 0.7172, 0.7287], ["Hf", "1a", 0.2405, 0.2524, 0.737], ["Hf", "1a", 0.2528, 0.2745, 0.2305], ["Hf", "1a", 0.2757, 0.7724, 0.274], ["Hf", "1a", 0.4953, 0.5311, 0.9978], ["Hf", "1a", 0.4997, 0.996, 0.5149], ["Hf", "1a", 0.5021, 0.5091, 0.4995], ["Hf", "1a", 0.4999, 0.9937, 0.0109], ["Hf", "1a", 0.7317, 0.7188, 0.2373], ["Hf", "1a", 0.7471, 0.7147, 0.7347], ["Hf", "1a", 0.7452, 0.2099, 0.2613], ["Hf", "1a", 0.7558, 0.2478, 0.7365], ["Hf", "1a", 0.9976, 0.4767, 0.9803], ["O", "1a", 0.0377, 0.2087, 0.3583], ["O", "1a", 0.2219, 0.5033, 0.0971], ["O", "1a", 0.2384, 0.9037, 0.4369], ["O", "1a", 0.2582, 0.994, 0.6657], ["O", "1a", 0.2578, 0.4975, 0.6154], ["O", "1a", 0.269, 0.0138, 0.1589], ["O", "1a", 0.2937, 0.4884, 0.8562], ["O", "1a", 0.3025, 0.5002, 0.3492], ["O", "1a", 0.3049, 0.1148, 0.9039], ["O", "1a", 0.4637, 0.1778, 0.3578], ["O", "1a", 0.4735, 0.7347, 0.1278], ["O", "1a", 0.4972, 0.7335, 0.621], ["O", "1a", 0.5021, 0.248, 0.6177], ["O", "1a", 0.5009, 0.7824, 0.8769], ["O", "1a", 0.526, 0.2922, 0.1151], ["O", "1a", 0.5351, 0.7601, 0.3806], ["O", "1a", 0.6934, 0.4733, 0.8561], ["O", "1a", 0.7004, 0.0959, 0.8988], ["O", "1a", 0.7093, 0.4596, 0.3447], ["O", "1a", 0.7208, 0.9797, 0.1567], ["O", "1a", 0.7373, 0.9847, 0.6608], ["O", "1a", 0.7428, 0.5002, 0.616], ["O", "1a", 0.7609, 0.0169, 0.417], ["O", "1a", 0.7812, 0.5993, 0.0723], ["O", "1a", 0.9575, 0.2725, 0.122], ["O", "1a", 0.9941, 0.7526, 0.6166], ["O", "1a", 0.9979, 0.2269, 0.6204], ["O", "1a", 0.9999, 0.7235, 0.8607], ["O", "1a", 0.9981, 0.2902, 0.8463], ["O", "1a", 0.9986, 0.7386, 0.2796]], "relaxed_in": "r²SCAN", "starting_structure": "a calculated one from the Open Quantum Materials Database"}, "ground_state": {"method": "r²SCAN", "program": "dft", "energy_above_hull_meV_per_atom": 79, "magnetic_order": "none"}, "notes_on_the_results": {"on_the_method": {"known_error": "We have no test on bands as narrow as its electrons' and holes', whose masses depend strongly on the functional, and whose real carriers often hop as small polarons."}}, "run_times": {"this_property": ["r²SCAN single point with band energies, 5 runs (46 atoms, 18 k-points): from 65 s (bands at 14 k-points) to 12 min (bands at 320 k-points) on 16 vCPUs, summing to 25 min.", "BoltzTraP2, band interpolation and Boltzmann transport (46 atoms, 13 bands, 310 irreducible k-points): 5 s on 4 vCPUs (AMD EPYC).", "Together these used 6.8 vCPU-hours."]}}